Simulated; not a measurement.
{"formula": "AgZn2AlSe4", "space_group": "I-42m", "property": "piezoelectric response", "method": {"name": "r²SCAN, from the Berry phases and stresses of strained cells, the Born charges and the vibrations at Γ, at 0 K", "program": "dft", "known_error": "In our tests of r²SCAN on three crystals like wurtzite, d₃₃ was 2 to 20% from the measured one, and a soft crystal's coefficients, or those whose electrons' and atoms' parts largely cancel, can be much further off."}, "notes": ["The coefficients are the independent ones of one domain, in Voigt's notation, with x along a and y in the plane of a and b. e is for a held strain, and d for a free crystal.", "The remaining notes are on the crystal's structure and ground state.", "r²SCAN puts Cu's and Ag's filled d levels too high, so such a compound's gap is typically 0.6 to 1.1 eV too narrow, and can close."], "caution": "Some of these results are doubtful; see the notes after them.", "values": {"largest_longitudinal_e_C_per_m2": 0.08, "largest_longitudinal_d_pC_per_N": 1.3, "largest_shear_d_pC_per_N": 3.1, "size_of_hydrostatic_d_pC_per_N": 0.0, "largest_longitudinal_g_mV_m_per_N": 15.4, "largest_thickness_coupling_k2_percent": 0.1, "largest_shear_thickness_coupling_k2_percent": 0.4, "largest_clamped_film_e31f_C_per_m2": 0.1, "largest_harvesting_figure_GPa": 0.1, "e_C_per_m2": {"e14": -0.1, "e36": -0.01}, "d_pC_per_N": {"d14": -3.1, "d36": -0.4}, "elastic_constants_GPa": {"C11": 83.7, "C12": 52.0, "C13": 53.3, "C33": 81.0, "C44": 32.5, "C66": 33.2}}, "structure": {"cell": {"a": 5.814, "c": 11.204}, "sites": [["Ag", "2a", 0, 0, 0], ["Zn", "4d", 0, 0.5, 0.25], ["Al", "2b", 0, 0, 0.5], ["Se", "8i", 0.2328, 0.2328, 0.3714]], "relaxed_in": "r²SCAN", "starting_structure": "a calculated one, made by putting other elements into a structure from the Materials Project or the Crystallography Open Database and relaxing it with the learned potential PET-OMat"}, "ground_state": {"method": "r²SCAN", "program": "dft", "energy_above_hull_meV_per_atom": 10, "magnetic_order": "none"}, "notes_on_the_results": {"notes": ["The longitudinal e is largest in size along (x, y, z) = (0.58, 0.58, 0.58), at −0.08 C/m². Of that, +0.73 comes from the electrons with the atoms held, and −0.81 from the atoms' shifts.", "A plate's most nearly longitudinal thickness vibration has a coupling k² of up to 0.1%, with the plate's normal along (x, y, z) = (0.58, 0.58, 0.57). Along it, the static permittivity with the cell held is 9.2, and the stiffness against stretching is 107 GPa. A shear thickness vibration's k² is up to 0.4%, with the normal along the lattice's [110].", "In a film that its substrate holds in the plane, the transverse coefficient e₃₁,f, which is the charge on its faces for a stretch in the plane, is up to 0.10 C/m² in size, with the film's normal along a. The harvesting figure e₃₁,f²/ε is up to 0.1 GPa, with the normal along a, where the film's relative permittivity is 9.3.", "In size, the largest longitudinal d is 1.3 pC/N, along (x, y, z) = (0.58, 0.58, 0.58). The largest voltage coefficient g of a plate with electrodes on its faces, which is d over the free crystal's permittivity, both along its normal, is 15.4 mV m/N, along (x, y, z) = (0.58, 0.58, 0.58). The largest shear coefficient of any cut is 3.1 pC/N in size, with the field along a, and the shear in the plane normal to the field. The crystal isn't polar, so an equal pressure on all sides gives no polarisation.", "The electrons' and the atoms' parts largely cancel, so e and the figures that follow from it are rough."]}, "run_times": {"this_property": ["r²SCAN DFPT Γ-point phonons, permittivity and Born charges with their ground state (8 atoms, 75 k-points, 672-point k-mesh for the field's response in a reduced basis): 12 min on 16 vCPUs (AMD EPYC).", "r²SCAN single point with Berry-phase polarisation, 5 runs (8 atoms, 6×6×6 k-mesh): 21 to 94 s each on 4 vCPUs (AMD EPYC), summing to 3.3 min.", "Together these used 3.6 vCPU-hours."]}}